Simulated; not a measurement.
{"formula": "NaMgF3", "space_group": "Pnma", "property": "refractive index and optical absorption", "method": {"name": "r²SCAN by independent particles, moved to HSE06's gap, without excitons, local fields, phonons or spin–orbit coupling", "program": "dft", "known_error": "In our tests on 54 crystals with direct gaps over 1.2 eV, it missed the refractive index measured below the gap by 3% on average, while Abbe numbers were about a quarter too high, and absorption near the edge was often only half the measured."}, "notes": ["The onsets rest on HSE06's gap, which is too narrow in such halides, and leave out excitons, which lower a real edge and so take back part of that error. In our tests on five, that gap lay from 1.5 eV under the measured edge of absorption to 0.3 above it.", "The remaining notes are on the crystal's structure and ground state.", "The gap of a halide in r²SCAN is typically 25 to 35% too narrow, by our tests."], "caution": "The crystal's structure or ground state is in some doubt; see the notes after the results.", "values": {"refractive_index_at_long_wavelengths": 1.36, "electronic_permittivity": 1.84, "refractive_index_at_589_nm": 1.36, "birefringence_at_long_wavelengths": 0.001, "birefringence_at_589_nm": 0.001, "abbe_number": 120, "onset_of_direct_absorption_at_1_per_μm_eV": 9.48, "onset_above_band_gap_eV": 0.07, "onset_of_direct_absorption_at_10_per_μm_eV": 9.82, "direct_absorption_at_589_nm_per_μm": 0, "efficiency_of_an_ideal_solar_cell_0.5_μm_thick_by_direct_absorption_percent": 0.0}, "measured": ["The measured refractive index is 1.364, a mean over directions, for sodium light, at 298 K, on twinned natural crystals (Chao et al., The American Mineralogist, 1961).", "An index that is measured with visible or near-infrared light lies above its long-wavelength limit, and the more so the nearer the light is to the gap.", "Measured: refractive index 1.364 (neighborite, at 589 nm, mean index).", "Measured: size of the birefringence 0.003 (neighborite, at 589 nm)."], "structure": {"cell": {"a": 5.483, "b": 7.622, "c": 5.318}, "sites": [["Na", "4c", 0.0523, 0.25, 0.486], ["Mg", "4a", 0, 0, 0], ["F", "4c", 0.469, 0.25, 0.595], ["F", "8d", 0.2039, 0.5498, 0.7009]], "relaxed_in": "r²SCAN", "starting_structure": "a measured one from the Crystallography Open Database"}, "ground_state": {"method": "r²SCAN", "program": "dft", "energy_above_hull_meV_per_atom": 0, "magnetic_order": "none"}, "notes_on_the_results": {"notes": ["Every transition is moved up by 1.36 eV, which makes the least direct gap 9.41 eV, as in HSE06. That is also its band gap.", "The transition across r²SCAN's least direct gap, at Γ, is forbidden or nearly so: its Kane energy 2|p|²/m is under 0.01 eV. The first transition at that point whose mean Kane energy is 1 eV or more lies 0.09 eV higher.", "The polarisations' onsets lie close together: their spread, from where one reaches 1 per μm to where all do, is 0.07 eV.", "Up to 16 eV, the mean ε₂, smoothed, has a peak of 1.1 at 15.0 eV.", "The remaining notes are on the crystal's structure and ground state.", "Only estimates put some other structures of this formula higher, so one may still be lower. They rest partly on a stored DFT result in the DFT code's r²SCAN, and partly on a structure that a learned potential relaxed, and DFT didn't."]}, "run_times": {"this_property": ["HSE06 single point with band energies (20 atoms, 24 k-points, bands at 5 k-points): 19 s on 16 vCPUs (AMD EPYC).", "r²SCAN single point with independent-particle optics, 2 runs (20 atoms, 72 k-points): 15 s (1 k-point for the optics, 43 empty bands) and 5.4 min (63 empty bands) on 4 vCPUs (AMD EPYC).", "Together these used 28 vCPU-minutes."]}}